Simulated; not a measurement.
{"formula": "Ag2Sn3Te4", "space_group": "C2/m", "property": "electric field gradients and quadrupole couplings", "method": {"name": "r²SCAN+rVV10", "program": "dft", "known_error": "In our tests on 74 crystals, 83 quadrupole couplings of various elements lay typically 10% from the measured ones, and within 25% four times in five, though small ones can be far off."}, "notes": ["The gradients are for atoms at rest. Vzz is the tensor's principal value of largest size. A site's number counts its element's sites in the structure's order.", "Spin–orbit coupling is left out, which can move the gradients at and beside Sn and Te. In our tests it moved some heavy elements' by next to nothing, and Bi's in Bi₂Se₃ by over half.", "The remaining notes are on the crystal's structure and ground state.", "r²SCAN+rVV10 puts Cu's and Ag's filled d levels too high, so such a compound's gap is typically 0.6 to 1.1 eV too narrow, and can close."], "caution": "Some of these results are doubtful; see the notes after them.", "structure": {"cell": {"a": 14.663, "b": 4.528, "c": 9.91, "beta": 127.74}, "sites": [["Ag", "4i", 0.3107, 0, 0.6074], ["Sn", "2a", 0, 0, 0], ["Sn", "4i", 0.3753, 0, 0.2546], ["Te", "4i", 0.0629, 0, 0.3665], ["Te", "4i", 0.3181, 0, 0.9083]], "relaxed_in": "r²SCAN+rVV10", "starting_structure": "a calculated one from the Alexandria database"}, "values": {"sites": {"Ag": {"Vzz_1e21_V_per_m2": 3.31, "asymmetry": 0.55, "Vzz_axis": "towards a neighbouring Te"}, "Sn1": {"Vzz_1e21_V_per_m2": -5.3, "asymmetry": 0.12}, "Sn2": {"Vzz_1e21_V_per_m2": -5.13, "asymmetry": 0.17}, "Te1": {"Vzz_1e21_V_per_m2": -15.6, "asymmetry": 0.47}, "Te2": {"Vzz_1e21_V_per_m2": 2.87, "asymmetry": 0.85}}}, "ground_state": {"method": "r²SCAN+rVV10", "program": "dft", "energy_above_hull_meV_per_atom": 41, "magnetic_order": "none"}, "notes_on_the_results": {"notes": ["By Löwdin's projections, Ag's d orbitals hold 9.89 electrons, and dxy + dx²−y² − (dxz + dyz)/2 − dz² is −0.02, with z along the axis of Vzz. These counts move charge from anions to cations, so they compare only between sites with like neighbours, and to about 0.03 electron. A positive imbalance makes Vzz more positive, but uneven p orbitals, which aren't counted, often outweigh it.", "Where the asymmetry is near 1, Vzz's sign and axis say little."]}, "run_times": {"this_property": ["r²SCAN+rVV10 single point with electric field gradients (9 atoms, 160 k-points): 27 s on 4 vCPUs (AMD EPYC).", "r²SCAN+rVV10 single point (9 atoms, 160 k-points): 33 s on 4 vCPUs (AMD EPYC).", "Together these used 4.0 vCPU-minutes."]}}